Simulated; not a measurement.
{"formula": "Ba2Si", "space_group": "Pnma", "property": "point defect", "of": {"defect": "N on Si's site"}, "method": {"name": "HSE06 supercell at one k-point, with the atoms held where r²SCAN left them after a search in PBEsol, and corrected for its size", "program": "VASP 6.6.1, with our DFT code for the band gap and the permittivities, and pydefect 0.10.1 for the correction"}, "notes": ["Charges from +1 to −3 were calculated, in a supercell of 48 atoms whose images lie 13.2 Å apart. There, at one mean-value k-point, away from Γ, VASP relaxed 19 defect structures with PBEsol, and then, with r²SCAN, the best at each charge that the defect held. A relaxation stops, often at its first step in the second functional, once it is predicted to gain under 4 meV more in the first or 8 meV in the second, and that gain is counted. One that runs out of steps may have up to 50 meV left. The size correction (after Kumagai and Oba) uses a static permittivity of 26 to 39 by axis, from our DFT code's perturbation theory with r²SCAN. That functional gives this crystal a direct gap of only 0.16 eV, so the permittivity is a rough one, from a coarse k-mesh that avoids the points of high symmetry.", "A shallow level's depth isn't the hybrid's own, since the model takes its mass and permittivity from the study in r²SCAN."], "caution": "Some of these results are doubtful; see the notes after them.", "values": {"host_band_gap_eV": 0.3, "stable_charges": [1, 0], "further_charges_may_be_stable": true, "transition_levels": [{"charges": "+1/0", "above_valence_band_eV": 0.3, "below_conduction_band_eV": 0.0, "kind": "shallow donor"}]}, "structure": {"cell": {"a": 8.465, "b": 5.411, "c": 10.121}, "sites": [["Ba", "4c", 0.0189, 0.25, 0.1715], ["Ba", "4c", 0.1464, 0.25, 0.5835], ["Si", "4c", 0.2492, 0.25, 0.9003]], "relaxed_in": "r²SCAN", "starting_structure": "a calculated one from the Materials Project"}, "ground_state": {"method": "r²SCAN", "program": "our DFT code", "energy_above_hull_meV_per_atom": 0, "magnetic_order": "none"}, "notes_on_the_results": {"notes": ["VASP then ran HSE06 on three of the defect's structures and on the perfect cell, with the atoms held. Those are the states that were stable in r²SCAN or might become so, and the hybrid hasn't tested any other charge. The valence-band top is the perfect cell's highest level, moved by r²SCAN's step from its k-point to the true top, and the gap of 0.3 eV is HSE06's by our DFT code.", "As the Fermi level rises through the gap, the defect's charge goes from +1 to 0. (+1/0) is shallow: no deeper state of its electron was found, and a hydrogen-like model with a calculated band mass of 0.27 free-electron masses binds it by under 0.01 eV. No negative state was found to be stable in the gap (though the crossing (+1/−1) lies only 0.24 eV inside the conduction band).", "Counting from the valence-band top, the study from r²SCAN's energies, in the same gap, has (+1/0) shallow, under 0.01 eV from the conduction-band bottom by a hydrogen-like model.", "At a charge of +1, it has 5 Ba at 2.61 to 2.71 Å, where Si had 7 Ba at 3.32 to 3.60 Å (of which 3 Ba are now 5.26 Å away), and lies 2.1 Å off the site.", "At a charge of −1 the extra electrons spread widely from each of the search's usual starting structures that settled in PBEsol, whose conduction band lies too low. So four distorted starting structures were relaxed again at a k-point where that band lies 0.26 eV higher. The lowest structure that kept those electrons localised gave no such state back at the usual k-point, with its atoms held. A DX centre isn't ruled out.", "At a charge of +1 it has moved so far that it is really an interstitial beside a vacancy. Only the nearest neighbours are listed, so longer bonds may be left out.", "The remaining notes are on the crystal's structure and ground state.", "In r²SCAN, a gap as narrow as this crystal's is often half the real one, or less."], "on_the_method": {"known_error": "Twenty donors' levels were 0.13 eV from measured ones on average, but the eight deeper than 0.1 eV were 0.3 off and the worst 1.2."}}, "run_times": {"this_property": ["Our DFT code, r²SCAN single point, 2 runs (12 atoms): 10 s (24 k-points) and 18 s (90 k-points) on 4 vCPUs (Intel Xeon).", "Our DFT code, HSE06 single point with band energies, 2 runs (12 atoms, 32 k-points): 69 s (bands at 2 k-points) and 92 s (bands at 4 k-points) on 32 vCPUs (Intel Xeon).", "Our DFT code, r²SCAN single point with band energies (12 atoms, 54 k-points, bands at 4 k-points): 15 s on 4 vCPUs (Intel Xeon).", "Our DFT code, r²SCAN DFPT permittivity and Born charges with their ground state (12 atoms, 24 k-points): 3.1 min on 16 vCPUs (Intel Xeon).", "Our DFT code, r²SCAN DFPT Γ-point phonons with their ground state (12 atoms, 24 k-points): 5.2 min on 16 vCPUs (Intel Xeon).", "pydefect, finite-size charge corrections, 22 runs: 1 to 3 s each on 4 vCPUs, summing to 46 s.", "Its runs, timed or not, include those on the perfect crystal, and the semilocal search for the defect's structures."]}}